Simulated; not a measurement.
{"formula": "PbCl2", "space_group": "Pnma", "property": "the gap in a hybrid that is tuned to an exact condition in this crystal", "method": {"name": "an optimally tuned hybrid, starting from the crystal as relaxed in r²SCAN+rVV10", "program": "Our DFT code; Quantum ESPRESSO 7.5 and the patched development version 8.0dev_s227 for the tuning; Wannier90 4.0.3", "run_in": "an optimally tuned hybrid with spin–orbit coupling", "in_general": "It is a PBE-based variant of Wing et al.'s hybrid (arXiv:2012.03278). Exact exchange has a share 1/ε∞ at long range. At short range it is tuned until removing an electron from a valence Wannier function costs its level's depth. Elements beyond Ni bring spin–orbit coupling. On 16 simple solids' measured cells, ours missed measured gaps by 0.13 eV on average, 0.4 at worst, allowing for omitted zero-point motion. Quantum ESPRESSO gives the energies, Wannier90 the function, pydefect the images' term and our DFT code the bands. Our own scripts find the share and the function's level and spread, and take spin–orbit coupling and off-mesh edges from a simpler hybrid.", "caveats": ["With r²SCAN's permittivity in place of a hybrid's, this version's gaps lay 0.1 eV under the published method's on average in 16 solids, and 0.3 eV under at most."]}, "notes": ["The crystal as relaxed in r²SCAN+rVV10 was calculated, with no atom moved, in a hybrid based on PBE whose share of exact exchange changes smoothly with the distance between electrons, from one value to another, and is half-way at 1.3 Å. That distance, set by a range parameter of 0.2 per bohr, is held fixed. Quantum ESPRESSO and Wannier90 tuned the share, and our DFT code gave the bands.", "The share at short range was tuned on a Wannier function of the topmost isolated valence bands (6 per formula unit), the one whose mean level was highest in a first trial. Its centre is at Cl, and its spread is 2.65 Å².", "None of the solids behind this hybrid's stated error has an element beyond Ba, so its error here may be larger."], "structure": {"cell": {"a": 7.565, "b": 4.52, "c": 9.05}, "sites": [["Pb", "4c", 0.2382, 0.25, 0.0966], ["Cl", "4c", 0.0208, 0.25, 0.8382], ["Cl", "4c", 0.1422, 0.25, 0.4247]], "relaxed_in": "r²SCAN+rVV10", "starting_structure": "a measured one from the Crystallography Open Database"}, "values": {"band_gap_by_the_optimally_tuned_hybrid_in_eV": 4.94, "excess_of_the_least_direct_gap_over_the_band_gap_by_the_optimally_tuned_hybrid_in_eV": 0.18, "tuned_share_of_exact_exchange_at_short_range_in_%": 35.3, "spread_of_the_Wannier_function_that_it's_tuned_on_in_Å²": 2.65}, "notes_on_the_results": {"notes": ["At long range the share is 21.2%, the inverse of the electronic permittivity, which by perturbation theory in r²SCAN is 4.72, the mean of the principal values 4.60, 4.70 and 4.85.", "In exact theory, taking an electron out of the highest filled level costs just that level's depth. A solid's bands are too spread out to show whether a hybrid obeys this, so it is asked of the function. In a cell of 48 atoms, with 0.41 eV added for the hole's periodic images, taking the electron out cost 0.22 eV more than the depth at a share of 28%, and 0.14 eV less than the depth at a share of 40%. A straight line through those gives the tuned share, 35.3%. An error of a tenth in the images' term would move that by 1.4 points.", "Band gap in the tuned hybrid, with spin–orbit coupling: 4.94 eV, indirect, from a point near k = (0, 0.47, 0) to Γ. The least direct gap is 5.12 eV, at Γ. Without the coupling the band gap is 5.60 eV. The change that the coupling makes was found on a coarser k-mesh. Here k is in the reciprocal axes of the conventional cell."]}, "run_times": {"this_calculation": ["Our DFT code, r²SCAN DFPT permittivity and Born charges with their ground state (12 atoms, 45 k-points, 96-point k-mesh for the field's response in a reduced basis): 2.0 min on 16 vCPUs (Intel Xeon).", "pydefect, image-charge correction: 2 s on 4 vCPUs (AMD EPYC).", "Our DFT code, PBE-based global hybrid single point with band energies, 2 runs (12 atoms): 1.8 min (16 k-points, bands at 9 k-points) and 2.0 min (18 k-points, bands at 11 k-points) on 16 vCPUs.", "Our DFT code, range-separated hybrid single point, 2 runs (12 atoms): 24 s (16 k-points) and 29 s (18 k-points) on 16 vCPUs (Intel Xeon).", "Our DFT code, r²SCAN+SOC single point with band energies (12 atoms, 24 k-points, with a search for the band edges over many further k-points): 3.4 min on 16 vCPUs (AMD EPYC).", "Our DFT code, PBE-based global hybrid+SOC single point with band energies (12 atoms, 18 k-points, bands at 4 k-points): 4.0 min on 16 vCPUs (AMD EPYC)."]}}